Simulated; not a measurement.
{"formula": "AgPbCl3", "space_group": "Cm", "property": "orbital make-up of the electronic states", "method": {"name": "r²SCAN+rVV10, with Löwdin's projections of the states", "program": "our DFT code", "known_error": "In our tests on 61 crystals, our DFT code and VASP agreed within 0.05 eV on a centre and 1 point on a share nine times in ten, but another choice of orbitals often changes a share by 10 to 60% of itself, and typically moves a centre by 0.1 eV, or by 0.3 for an early metal's d and 0.7 for a metal's p."}, "notes": ["Our DFT code projects the states on free atoms' orbitals, made orthogonal by Löwdin's method, and our own script averages over energy, so counts and shares are approximate.", "A shell's centre is the mean energy of the middle 80% of its filled states, over all its element's atoms, and its marks are the means around their 10% and 90% points. Its count includes its share of the bonds, so a formally empty shell has one too.", "Energies are from the valence-band top, and states are counted down to −12 eV, or −17 for Pb 6s, Pb 6p and Cl 3p. A shell may have gaps between its marks, so its centre is a mean and needn't be a level. Weight in a distant band can pull a mark far out, and the centre too.", "The shares of the highest filled and the lowest empty state are means over any states that are degenerate with them. Those within 0.3 eV can differ, since a flatter band nearby can outweigh that state.", "The rest of the states lies in shells that aren't named, such as most elements' outer s, or in no orbital, as between the atoms. Most metals' empty p shells aren't projected on, so their neighbours' counts and shares take in part of that weight.", "These states are calculated without spin–orbit coupling, which would split Pb 6p.", "The remaining notes are on the crystal's structure and ground state.", "r²SCAN+rVV10 puts Cu's and Ag's filled d levels too high, so such a compound's gap is typically 1 to 2 eV too narrow, and can close.", "With spin–orbit coupling a gap in r²SCAN+rVV10 is usually too narrow, so it needn't be nearer the real one than the gap without."], "caution": "The crystal's structure or ground state is in some doubt; see the notes after the results.", "values": {"filled_shells": {"Ag 4d": {"electrons_per_atom": 9.9, "centre_eV": -1.82, "lower_mark_eV": -3.4, "upper_mark_eV": -0.5}, "Pb 6s": {"electrons_per_atom": 2.0, "centre_eV": -6.62, "lower_mark_eV": -8.5, "upper_mark_eV": -1.2}, "Pb 6p": {"electrons_per_atom": 1.3, "centre_eV": null, "lower_mark_eV": null, "upper_mark_eV": -1.7}, "Cl 3p": {"electrons_per_atom": 5.5, "centre_eV": -2.71, "lower_mark_eV": -4.2, "upper_mark_eV": -0.9}}, "shares_within_0.3_eV_of_the_valence_band_top_percent": {"Cl 3p": 49, "Ag 4d": 44, "Pb 6s": 5, "Pb 6p": 1, "the rest": 1}, "shares_within_0.3_eV_of_the_conduction_band_bottom_percent": {"Pb 6p": 69, "Cl 3p": 8, "the rest": 22}, "shares_of_the_highest_filled_state_percent": {"Cl 3p": 51, "Ag 4d": 44, "Pb 6s": 4, "the rest": 1}, "shares_of_the_lowest_empty_state_percent": {"Pb 6p": 68, "Cl 3p": 8, "the rest": 24}}, "structure": {"cell": {"a": 12.578, "b": 4.123, "c": 5.687, "beta": 110.53}, "sites": [["Ag", "2a", 0, 0, 0], ["Pb", "2a", 0.317, 0, 0.3645], ["Cl", "2a", 0.3458, 0, 0.8988], ["Cl", "2a", 0.649, 0, 0.1463], ["Cl", "2a", 0.9871, 0, 0.4996]], "relaxed_in": "r²SCAN+rVV10", "starting_structure": "a calculated one from the Alexandria database"}, "ground_state": {"method": "r²SCAN+rVV10", "program": "our DFT code", "energy_above_hull_meV_per_atom": 75, "magnetic_order": "none"}, "notes_on_the_results": {"notes": ["Part of Pb 6p lies far down, among the s bands, which pull its lower mark down to −14.9 eV, and can pull its centre too, which comes out at −5.27 eV, so neither is given as a value.", "The remaining notes are on the crystal's structure and ground state.", "The crystal's relaxation moved far from the starting structure.", "The crystal's relaxation began in space group P1 with 5 atoms in the primitive cell, and ended within 0.03 Å of the higher symmetry of space group Cm.", "Another structure of this formula, one from Alexandria in space group R3c, lies 24 meV per atom below the crystal."]}, "run_times": {"this_property": ["Our DFT code, r²SCAN+rVV10 single point with density of states (5 atoms, 175 k-points, 1,540-point k-mesh for the density of states): 89 s on 16 vCPUs (Intel Xeon)."]}}